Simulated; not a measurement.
{"formula": "Al2Mo3O12", "space_group": "P2_1/c", "property": "the electronic and static permittivities, Born charges and optical vibrations at Γ", "method": {"name": "the dielectric response, starting from the crystal as relaxed in PBE0", "program": "our DFT code", "in_general": "Perturbation theory gives the electronic permittivity and, except in most magnets, the Born charges. Where it can't take the ground state's functional, another stands in. Harmonic vibrations give the ions' part. Against measurements, r²SCAN's electronic permittivity was typically 5% off (HSE06's 2%), at worst 31% high or 66% low, and the top frequency 3%. Across 120 crystals, r²SCAN's static permittivity was typically 4% off below 20, and 21% above. Our DFT code gives the electrons' response and force constants. A repeat uses VASP. Our own scripts take slopes where runs give only forces or Berry phases, impose symmetry and sum rules, find the modes, and apply Gonze and Lee's formulas."}, "values": {"electronic_permittivity": null, "static_permittivity": null, "refractive_index": null, "birefringence": null, "lowest_optical_vibration_at_Γ_in_cm⁻¹": null, "highest_vibration_at_Γ_without_the_longitudinal_shift_in_cm⁻¹": null, "highest_vibration_at_Γ_with_the_longitudinal_shift_in_cm⁻¹": null}, "structure": {"cell": {"a": 15.542, "b": 9.134, "c": 15.539, "beta": 108.79}, "sites": [["Al", "4e", 0.0654, 0.0339, 0.184], ["Al", "4e", 0.1841, 0.0337, 0.5658], ["Al", "4e", 0.316, 0.5338, 0.4344], ["Al", "4e", 0.434, 0.5335, 0.8159], ["Mo", "4e", 0.0135, 0.75, 0.0134], ["Mo", "4e", 0.1247, 0.1159, 0.7695], ["Mo", "4e", 0.2304, 0.6159, 0.8752], ["Mo", "4e", 0.269, 0.1156, 0.1243], ["Mo", "4e", 0.3757, 0.6157, 0.2309], ["Mo", "4e", 0.4866, 0.2499, 0.4867], ["O", "4e", 0.0345, 0.624, 0.602], ["O", "4e", 0.0031, 0.6601, 0.4111], ["O", "4e", 0.036, 0.4925, 0.2802], ["O", "4e", 0.0882, 0.1579, 0.4973], ["O", "4e", 0.0962, 0.198, 0.2625], ["O", "4e", 0.1032, 0.6257, 0.0362], ["O", "4e", 0.1374, 0.5882, 0.7772], ["O", "4e", 0.1695, 0.068, 0.1464], ["O", "4e", 0.1475, 0.0682, 0.6703], ["O", "4e", 0.2192, 0.508, 0.9639], ["O", "4e", 0.2225, 0.0883, 0.8628], ["O", "4e", 0.2376, 0.698, 0.4035], ["O", "4e", 0.2621, 0.1984, 0.5955], ["O", "4e", 0.2803, 0.4931, 0.5359], ["O", "4e", 0.2781, 0.5874, 0.1376], ["O", "4e", 0.3299, 0.5677, 0.8531], ["O", "4e", 0.3619, 0.0882, 0.2224], ["O", "4e", 0.3532, 0.5675, 0.3301], ["O", "4e", 0.4036, 0.698, 0.7378], ["O", "4e", 0.3976, 0.1247, 0.9653], ["O", "4e", 0.4113, 0.6594, 0.5027], ["O", "4e", 0.4644, 0.1253, 0.3973], ["O", "4e", 0.4647, 0.508, 0.2201], ["O", "4e", 0.5028, 0.6585, 0.9114]], "relaxed_in": "PBE0", "starting_structure": "a measured one from the Crystallography Open Database"}, "notes_on_the_results": {"notes": ["Permittivity: no result. This cell's response would need more memory than we allow."]}, "run_times": {"this_calculation": ["Our DFT code, PBE0 DFPT Γ-point phonons with their ground state, out of memory (136 atoms, 2 k-points): 17 min on 32 vCPUs (AMD EPYC)."]}}